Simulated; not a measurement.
{"formula": "Y8Si11", "space_group": "Imm2", "property": "surface energy and work function", "of": {"face": "(0 1 1)", "terminations": ["Y, with Si at 0.43 Å beneath it as cut", "YSi, with Si at 0.75 Å beneath it as cut"]}, "method": {"name": "r²SCAN on a slab", "program": "dft", "known_error": "In our r²SCAN tests, work functions were 0.2 eV too low on average and up to 0.7 (37 faces of 16 crystals), and five elements' mean surface energies within 21% of measurement; compounds' are untested."}, "notes": ["Those differ slightly, which adds to the error of any difference between the runs, and can by itself fail a check.", "The surface stress is rough: in our test on one face of a metal, it went from 0.8 to 1.9 N/m with the mesh and the thickness.", "The slab's two sides differ, so its energy and stress are their means, and any pair of numbers is in the order of the terminations.", "The slab is bare and stoichiometric. A learned potential (PET-OMat) chose its cut and starting positions, from which r²SCAN relaxed it, with its middle held. A reconstruction may have been missed, and no other thickness was tried."], "structure": {"cell": {"a": 4.233, "b": 7.671, "c": 24.01}, "sites": [["Y", "2a", 0, 0, 0], ["Y", "2a", 0, 0, 0.2731], ["Y", "2b", 0, 0.5, 0.0046], ["Y", "2b", 0, 0.5, 0.2754], ["Y", "4d", 0, 0.2503, 0.8717], ["Y", "4d", 0, 0.2565, 0.1437], ["Si", "2a", 0, 0, 0.3973], ["Si", "2a", 0, 0, 0.5912], ["Si", "2a", 0, 0, 0.6893], ["Si", "2b", 0, 0.5, 0.3993], ["Si", "2b", 0, 0.5, 0.6805], ["Si", "4d", 0, 0.247, 0.4595], ["Si", "4d", 0, 0.256, 0.747], ["Si", "4d", 0, 0.2968, 0.5587]], "relaxed_in": "r²SCAN", "starting_structure": "a calculated one from the Open Quantum Materials Database", "slab": {"atoms": 38, "thickness_A": 14.6, "surface_cell": {"a": 4.23, "b": 12.78, "gamma": 80.5}}}, "values": {"mean_surface_energy_J_per_m2": 1.17, "work_function_eV": [3.57, 3.36], "mean_tensile_surface_stress_averaged_over_directions_N_per_m": 1.3, "outer_atoms_move_out_from_slab_middle_A": [{"Y": 0.01}, {"Y": -0.18, "Si": -0.01}]}, "ground_state": {"method": "r²SCAN", "program": "dft", "energy_above_hull_meV_per_atom": 4, "magnetic_order": "none"}, "notes_on_the_results": {"notes": ["The cut breaks 20.6 Y–Si (2.89 to 3.03 Å), 7.5 Y–Y (3.63 to 3.68 Å) and 3.7 Si–Si (2.42 to 2.46 Å) bonds per nm², for the two new faces together.", "Another cut of this face gives 1.14 J/m², as the mean of its two sides."]}, "run_times": {"this_property": ["The learned potential PET-OMat, first guess at the structure, which DFT may not use (19 atoms): 11 s on 4 vCPUs (AMD EPYC).", "The learned potential PET-OMat, screening and relaxations of candidate slabs, 3 runs (at most 112 atoms): from 82 s (1 face) to 3.1 min (15 faces) on 16 vCPUs, summing to 7.0 min.", "r²SCAN relaxation in a fixed cell (19 atoms, 45 k-points, cell with vacuum, 5 steps): 52 s on 4 vCPUs (Intel Xeon 6975P-C).", "r²SCAN relaxation in a fixed cell (38 atoms, 27 k-points, cell with vacuum, 5 steps): 40 s on 16 vCPUs (AMD EPYC).", "r²SCAN single point, 2 runs (cell with vacuum): 3.2 min (19 atoms, 104 k-points) and 4.4 min (38 atoms, 65 k-points) on 4 vCPUs.", "r²SCAN single point (19 atoms, 624 k-points): 69 s on 16 vCPUs (AMD EPYC).", "r²SCAN single point (19 atoms, 585 k-points): 25 min on 4 vCPUs (Intel Xeon Platinum 8488C).", "r²SCAN relaxation in a fixed cell, 3 runs (cell with vacuum, 6 steps): from 49 s (38 atoms, 27 k-points) to 2.7 min (76 atoms, 15 k-points) on 16 vCPUs (AMD EPYC), summing to 4.4 min.", "r²SCAN single point, 5 runs: from 47 s (19 atoms, 624 k-points) to 3.0 min (76 atoms, 28 k-points, cell with vacuum) on 16 vCPUs (AMD EPYC), summing to 7.5 min.", "Together these used 7.8 vCPU-hours.", "These runs were for 5 cuts of its faces together."]}}